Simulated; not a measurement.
{"formula": "Ba5Ta2O9(O2)", "space_group": "C2/c", "property": "lattice thermal conductivity", "of": {"temperature_K": 600}, "method": {"name": "the phonons' Boltzmann equation by relaxation times, with three-phonon and isotope scattering, and wave-like tunnelling between branches, on forces from r²SCAN", "program": "The DFT code and phono3py 4.13, with our own scripts for the force constants", "known_error": "In our tests near 300 K, some in PBEsol, crystals that were too anharmonic for this method or had imaginary modes came out at 0.3 to 4 times the measured value."}, "notes": ["The crystal is taken as perfectly ordered, and any mixing of its elements on one kind of site, as in a solid solution, would usually lower the conductivity, and greatly if their masses differ widely.", "An element's sites are numbered in the order in which the structure lists them.", "Wavevectors q are in the reciprocal axes of the conventional cell. After ≡ comes the shortest equivalent one.", "The values leave out spin–orbit coupling.", "The remaining notes are on the crystal's structure and ground state.", "In a wide-gap oxide of Ti, V, Nb, Ta, Mo or W, the gap in r²SCAN is typically 0 to 15% below the measured edge of absorption, by our tests."], "caution": "Some of these results are doubtful; see the notes after them.", "structure": {"cell": {"a": 6.081, "b": 10.473, "c": 18.379, "beta": 91.6}, "sites": [["Ba", "4e", 0, 0.1628, 0.25], ["Ba", "8f", 0.0013, 0.4992, 0.3615], ["Ba", "8f", 0.0102, 0.1641, 0.4771], ["Ta", "8f", 0.0086, 0.1674, 0.6702], ["O", "4e", 0, 0.6859, 0.25], ["O", "8f", 0.0271, 0.0067, 0.6234], ["O", "8f", 0.1055, 0.4635, 0.5008], ["O", "8f", 0.2069, 0.2438, 0.8925], ["O", "8f", 0.2187, 0.0972, 0.757], ["O", "8f", 0.2403, 0.256, 0.3722]], "relaxed_in": "r²SCAN", "starting_structure": "a guess, made by putting other elements into another crystal's structure, and relaxing or resizing it with learned potentials"}, "values": {"conductivity_W_per_m_K": null}, "ground_state": {"method": "r²SCAN", "program": "dft", "energy_above_hull_meV_per_atom": 0, "magnetic_order": "none"}, "notes_on_the_results": {"notes": ["The conductivity isn't settled, since the fitted force constants give imaginary phonons, among them one of 8i cm⁻¹ at the zone-boundary point q = (1, 0, 0) ≡ (0, 1, 0) (in the Brillouin zone of C2/c), with 46% of its kinetic energy on O (34% on O3), 36% on Ba (27% on Ba3) and 18% on Ta, which may be the fit's error or a real instability.", "With the imaginary modes simply left out, phono3py gives 0.73 W/(m K) at 600 K, as a mean over directions, with principal values from 0.70 to 0.74. That is by relaxation times and tunnelling, and without four-phonon scattering. It may be far off, and counts as no value. In our test in DFT, five real crystals with modes of up to 110i cm⁻¹ came out at 0.3 to 1.9 times their measured conductivities.", "Its harmonic spectrum, by frozen waves, leaves it unsettled whether any mode is imaginary. The lowest came out at 9i cm⁻¹ at the zone-boundary point q = (1, 0, 0) ≡ (0, 1, 0)."]}, "run_times": {"this_property": ["Drawing of randomly displaced supercells: 4 s on 4 vCPUs (AMD EPYC).", "r²SCAN single point, 74 runs: from 10 s (108 atoms, 2 k-points) to 45 s (180 atoms, 3 k-points) on 16 vCPUs, summing to 28 min.", "r²SCAN DFPT permittivity and Born charges with their ground state (36 atoms, 24 k-points, further k-points of its own for the field's response): 36 s on 16 vCPUs (AMD EPYC).", "phono3py, harmonic phonons, after a fit of force constants to given forces (36 atoms, 126 q-points): 7.9 min on 16 vCPUs (Intel Xeon).", "phono3py, phonon Boltzmann transport by relaxation times with three-phonon scattering, after a fit of force constants to given forces (36 atoms, 126 q-points): 13 min on 16 vCPUs (AMD EPYC).", "Together these used 13 vCPU-hours."]}}